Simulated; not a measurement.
{"formula": "Sr2Pt4BiSb3", "space_group": "P-4m2", "property": "electric field gradients and quadrupole couplings", "method": {"name": "r²SCAN", "program": "dft", "known_error": "These runs use's own PAW data, which differ from the ground state's."}, "notes": ["Spin–orbit coupling is left out, which can move the gradients at and beside Pt, Bi and Sb. In our tests it moved some heavy elements' by next to nothing, and Bi's in Bi₂Se₃ by over half."], "values": {"sites": {"Sr": {"Vzz_1e21_V_per_m2": 1.0, "asymmetry": 0.24, "isotope": "87Sr", "quadrupole_coupling_size_MHz": 7.41, "highest_NQR_line_MHz": 1.23}, "Pt1": {"Vzz_1e21_V_per_m2": -1.25, "asymmetry": 0.0}, "Pt2": {"Vzz_1e21_V_per_m2": -3.31, "asymmetry": 0.0}, "Pt3": {"Vzz_1e21_V_per_m2": -5.73, "asymmetry": 0.53}, "Bi": {"Vzz_1e21_V_per_m2": -40.0, "asymmetry": 0.0, "Vzz_axis": "along c", "isotope": "209Bi", "quadrupole_coupling_size_MHz": 409, "highest_NQR_line_MHz": 68.1}, "Sb1": {"Vzz_1e21_V_per_m2": -9.79, "asymmetry": 0.0, "isotope": "121Sb", "quadrupole_coupling_size_MHz": 128, "highest_NQR_line_MHz": 38.5}, "Sb2": {"Vzz_1e21_V_per_m2": 1.23, "asymmetry": 0.1, "isotope": "121Sb", "quadrupole_coupling_size_MHz": 16.1, "highest_NQR_line_MHz": 4.83}}}, "structure": {"cell": {"a": 4.733, "c": 10.673}, "sites": [["Sr", "2g", 0, 0.5, 0.2364], ["Pt", "1a", 0, 0, 0], ["Pt", "1b", 0.5, 0.5, 0], ["Pt", "2g", 0, 0.5, 0.6331], ["Bi", "1c", 0.5, 0.5, 0.5], ["Sb", "1d", 0, 0, 0.5], ["Sb", "2g", 0, 0.5, 0.8775]], "relaxed_in": "r²SCAN", "starting_structure": "a calculated one from the Alexandria database"}, "ground_state": {"method": "r²SCAN", "program": "dft", "energy_above_hull_meV_per_atom": 12, "magnetic_order": "none"}, "notes_on_the_results": {"notes": ["The gradients are for atoms at rest. Vzz is the tensor's principal value of largest size. A coupling is the size of eQVzz/h, for the isotope's tabulated quadrupole moment Q (Stone, IAEA, INDC(NDS)-0833, 2021, and for Bi arXiv:2503.19488). A site's number counts its element's sites in the structure's order.", "By Löwdin's projections in the DFT code, Bi's p orbital along the axis of Vzz holds 1.21 electrons, and the two across it 0.99 each on average. These counts move charge from anions to cations, so they compare only between sites with like neighbours, and to about 0.03 electron. In our tests such counts followed large changes of a gradient, but not always those of about 10%.", "The gradient at Pt1, Pt2 and Pt3 is what is left of large parts that cancel.", "At Sr, Pt1, Pt2, Pt3, Sb1 and Sb2, a coarser mesh of k-points may change the gradient by up to a quarter, or by 0.04 × 10²¹ V/m² where it is small.", "We haven't compared a gradient at Pt1, Pt2 and Pt3 with measurement, so the known error doesn't cover it."]}, "run_times": {"this_property": ["r²SCAN single point with electric field gradients (10 atoms, 1,620 k-points): 83 s on 4 vCPUs (Intel Xeon).", "r²SCAN single point with electric field gradients on a coarser k-mesh as a check (10 atoms, 768 k-points): 42 s on 4 vCPUs (Intel Xeon).", "r²SCAN single point (10 atoms, 384 k-points): 47 s on 4 vCPUs (AMD EPYC).", "Together these used 11 vCPU-minutes."]}}